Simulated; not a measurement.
{"formula": "CuCd3Br8", "space_group": "C2/m", "property": "one free layer's structure and bands, and the energy to peel it off the crystal", "method": {"name": "r²SCAN+rVV10, with HSE06 for the gap that is marked so", "program": "dft", "known_error": "Layers with moments or a Hubbard U are all but untested against measurement, and in our tests of r²SCAN+rVV10 on others its exfoliation energies lay within the wide scatter of measurements for three crystals and 35% under the one measurement for a fourth, the gaps of 11 monolayers were on average a fifth narrower than tunnelling spectra give on a substrate (which itself narrows them), and the ionisation energies of three dichalcogenides were within 0.15 eV of the usual values on a substrate, so that with the narrow gaps their affinities came out 0.4 to 0.6 eV too large, while wide-gap BN's ionisation energy was 1.5 eV too small. Those tests were all without HSE06."}, "notes": ["The gap is called direct or indirect in the zone of the layer's magnetic cell.", "Here k is in the reciprocal vectors of the layer's cell.", "The layer's values leave out spin–orbit coupling.", "The free layer keeps the order of spins that it has within the crystal, and no other was tried.", "The shortest contact between the crystal's layers is Br–Br.", "The layer was relaxed with about 14 Å of vacuum between its images, keeping its symmetry, and wasn't tested for distortions or unstable vibrations. Its cell is converged to about 0.3% by its stress, with any steps made between relaxations in fixed cells.", "The space group and the ground state are the bulk crystal's, as are the sizes of the errors in the later notes, though their warnings about the method hold for the layer too.", "The remaining notes are on the crystal's structure and ground state.", "Without a U, the gap in r²SCAN+rVV10 of a compound with moments on an open d shell can be several times too narrow.", "r²SCAN+rVV10 can choose the wrong magnetic order, or give one to a crystal that really has none."], "caution": "Some of these results are doubtful; see the notes after them.", "structure": {"free_layer": {"layer_group_in_its_standard_setting": "c2/m11", "cell": {"a": 7.907, "b": 13.511, "gamma": 91.36}, "columns": ["element", "x", "y", "height_Å", "moment_within_its_sphere_μB"], "atoms": [["Cu", 0.0, 0.0, 0.0, 0.51], ["Cu", 0.5, 0.5, 0.0, -0.51], ["Cd", 0.0, 0.5, 0.0, 0.0], ["Cd", 0.25, 0.25, 0.0, 0.0], ["Cd", 0.25, 0.75, 0.0, 0.0], ["Cd", 0.5, 0.0, 0.0, 0.0], ["Cd", 0.75, 0.25, 0.0, 0.0], ["Cd", 0.75, 0.75, 0.0, 0.0], ["Br", 0.2741, 0.9086, -1.634, 0.0], ["Br", 0.7741, 0.4086, -1.634, 0.0], ["Br", 0.4953, 0.1682, -1.596, 0.0], ["Br", 0.9953, 0.6682, -1.596, 0.0], ["Br", 0.0027, 0.1478, -1.464, 0.08], ["Br", 0.2796, 0.4248, -1.464, -0.09], ["Br", 0.5027, 0.6478, -1.464, -0.08], ["Br", 0.7796, 0.9248, -1.464, 0.09], ["Br", 0.2204, 0.0752, 1.464, 0.09], ["Br", 0.4973, 0.3522, 1.464, -0.08], ["Br", 0.7204, 0.5752, 1.464, -0.09], ["Br", 0.9973, 0.8522, 1.464, 0.08], ["Br", 0.0047, 0.3318, 1.596, 0.0], ["Br", 0.5047, 0.8318, 1.596, 0.0], ["Br", 0.2259, 0.5914, 1.634, 0.0], ["Br", 0.7259, 0.0914, 1.634, 0.0]], "relaxed_in": "r²SCAN+rVV10"}, "bulk_crystal": {"cell": {"a": 13.801, "b": 7.762, "c": 7.628, "beta": 125.28}, "sites": [["Cu", "2a", 0, 0, 0], ["Cd", "2b", 0, 0.5, 0], ["Cd", "4e", 0.25, 0.25, 0], ["Br", "4i", 0.2678, 0, 0.2636], ["Br", "4i", 0.2559, 0, 0.7469], ["Br", "8j", -0.0018, 0.2225, 0.7658]], "relaxed_in": "r²SCAN+rVV10", "starting_structure": "a calculated one from the Alexandria database"}}, "values": {"exfoliation_energy_meV_per_Å2": 12.9, "exfoliation_energy_meV_per_atom": 57, "layer_band_gap_eV": 0.9, "layer_gap_is_direct": null, "layer_least_direct_gap_eV": 0.93, "layer_least_direct_gap_at": "Γ", "layer_band_gap_hse06_eV": 2.19, "layer_ionisation_energy_eV": 7.11, "layer_electron_affinity_eV": 6.21, "layer_magnetic_order": "antiferromagnetic", "layer_thickness_between_outermost_nuclei_Å": 3.27, "layer_strain_when_freed_percent": {"least": -0.2, "greatest": -0.1}, "layer_spacing_in_the_crystal_Å": 6.23, "shortest_contact_between_layers_Å": 3.78}, "ground_state": {"method": "r²SCAN+rVV10", "program": "dft", "energy_above_hull_meV_per_atom": 22, "magnetic_order": "antiferromagnetic"}, "notes_on_the_results": {"notes": ["The layer's gap comes out indirect, with its valence top at Γ and its conduction bottom at k = (0.5, 0), but by under 0.1 eV, too little for the method to settle.", "In HSE06, by the DFT code, at the same positions and without spin–orbit coupling, the layer's gap is 2.19 eV. The crystal's gap in HSE06 is 2.12 eV.", "The cell given is the layer's magnetic one, with 2 times the area of its chemical cell.", "The remaining notes are on the crystal's structure and ground state.", "The crystal's relaxation moved far from the starting structure."]}, "run_times": {"this_property": ["r²SCAN+rVV10 single point, 9 runs (24 atoms, spin-polarised): from 17 s (12 k-points, cell with vacuum) to 70 s (72 k-points) on 16 vCPUs, summing to 6.9 min.", "r²SCAN+rVV10 relaxation in a fixed cell, 5 runs (24 atoms, 12 k-points, spin-polarised, cell with vacuum): from 35 s to 67 s (both of those: 5 steps) on 16 vCPUs (Intel Xeon), summing to 4.2 min.", "r²SCAN+rVV10 single point with band energies, 2 runs (24 atoms, 12 k-points, spin-polarised, cell with vacuum): 2.9 min (bands at 61 k-points) and 3.1 min (bands at 58 k-points) on 16 vCPUs (Intel Xeon).", "HSE06 single point with band energies, 2 runs (24 atoms, spin-polarised): 80 s (12 k-points, bands at 4 k-points) and 2.8 min (4 k-points, bands at 5 k-points, cell with vacuum) on 32 vCPUs (Intel Xeon).", "Together these used 6.8 vCPU-hours."]}}